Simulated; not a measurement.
{"formula": "C8H6N4O8", "space_group": "P2_1/c", "property": "band gap", "method": {"name": "HSE06, without phonons or spin–orbit coupling, but for the values that name the coupling", "program": "dft", "known_error": "In our tests on crystals of molecules or rare-gas atoms, HSE06's gap was 2 to 4.6 eV narrower than our G₀W₀'s and 3.8 narrower than one measured band gap, though 0.3 above one edge of absorption."}, "notes": ["HSE06's band edges were sought on its k-mesh, at points where the ground state's bands lie at or near their edges, and where its own levels pointed to a narrower gap. So a place that symmetry doesn't fix is usually taken from those bands, and is only rough.", "Coordinates of k are in the reciprocal axes of the conventional cell."], "caution": "The crystal's structure or ground state is in some doubt; see the notes after the results.", "values": {"band_gap_eV": 4.84, "gap_type": "indirect, but nearly direct", "valence_top_at": "Γ", "conduction_bottom_at": "near k = (0.49, 0.38, −0.08)", "least_direct_gap_eV": 4.86, "least_direct_gap_at": "near k = (0.5, 0.31, 0)", "band_gap_with_spin_orbit_eV": 4.84}, "structure": {"cell": {"a": 5.778, "b": 5.453, "c": 17.647, "beta": 101.05}, "sites": [["C", "4e", 0.0221, 0.1876, 0.1365], ["C", "4e", 0.1751, 0.1739, 0.5934], ["C", "4e", 0.3533, 0.241, 0.5578], ["C", "4e", 0.4109, 0.0208, 0.5231], ["H", "4e", 0.0447, -0.009, 0.1305], ["H", "4e", 0.1624, 0.7364, 0.3836], ["H", "4e", 0.4251, 0.0774, 0.0559], ["O", "4e", 0.0597, 0.245, 0.7172], ["O", "4e", 0.1285, 0.5675, 0.0821], ["O", "4e", 0.2825, 0.1953, 0.3299], ["O", "4e", 0.3786, 0.0113, 0.2309], ["N", "4e", 0.2601, 0.1421, 0.2629], ["N", "4e", 0.2786, 0.6637, 0.0373]], "relaxed_in": "r²SCAN+rVV10", "starting_structure": "a measured one from the Crystallography Open Database"}, "ground_state": {"method": "r²SCAN+rVV10", "program": "dft", "energy_above_hull_meV_per_atom": 668, "band_gap_eV": 3.79, "magnetic_order": "none"}, "notes_on_the_results": {"notes": ["Spin–orbit coupling doesn't change the gap in r²SCAN on this structure, and so is taken not to change HSE06's.", "The remaining notes are on the crystal's structure and ground state.", "Its volume ends 8% smaller and its cell's a ends 7% shorter than in the measured structure from which it began. The calculation leaves out thermal and zero-point expansion."]}, "run_times": {"this_property": ["HSE06 single point with band energies (52 atoms, 12 k-points, bands at 10 k-points): 47 s on 16 vCPUs (Intel Xeon).", "r²SCAN single point, 2 runs (52 atoms): 9 s (18 k-points) and 27 s (80 k-points) on 16 vCPUs (Intel Xeon).", "r²SCAN single point with band energies, 2 runs (52 atoms, 18 k-points): 16 s (bands at 36 k-points) and 37 s (bands at 54 k-points) on 16 vCPUs (Intel Xeon).", "r²SCAN+SOC single point with band energies (52 atoms, 18 k-points, with a search for the band edges over many further k-points): 37 s on 16 vCPUs (Intel Xeon).", "Together these used 46 vCPU-minutes.", "Of these, the runs added for a study of the band edges with spin–orbit coupling (methods run: r²SCAN, r²SCAN+SOC) used 34 vCPU-minutes.", "A calculation may also rest on runs that weren't added for it."]}}